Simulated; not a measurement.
{"material": "amorphous Lu₀.₆Hf₀.₄O₁.₇ on GaN", "family": "amorphous insulators on GaN and silicon carbide", "design": {"channel": "GaN", "host": "Lu", "guest": "Hf", "share": 0.4, "nitrogen": 0}, "what": "band alignment of amorphous Lu₀.₆Hf₀.₄O₁.₇ on GaN(0001)", "method": "The line-up is the mean of 10 stacks in r²SCAN, and the insulator's edges are the median of 6 vibrating cells in dielectric-dependent PBE0. All were quenched with the learned potential PET-MAD. The channel's edges are HSE06's, with spin–orbit coupling. The code is our DFT code, but for the channel's lattice and spin–orbit shift and the permittivity, which are VASP's. The interfaces are abrupt, with no interlayer. A stack has a gap if r²SCAN gives it over 0.3 eV at its one k-point. The others are averaged in, and the barriers are unsound if they are the majority. The optical permittivity is from r²SCAN in VASP.", "check_against_measurements": {"summary": "Barriers for holes were compared with 18 photoemission values from three groups, mostly of simple oxides on GaN. A change of insulator within one group's values was 0.63 eV off, against 1.03 eV for predicting no change, but among the metal oxides alone it was hardly better than predicting no change. Barriers for electrons failed the same check (1.6 eV off, no better than no change), and oxynitrides, the interface's own dipole and the other properties are unchecked.", "properties": {"barrier for holes": {"bar": "missed, with an error in a change of 0.63 eV, where 0.5 was allowed and predicting no change gives 1.03", "least_change_taken_as_resolved": "0.65 eV"}}, "failed": {"barrier for electrons": "an error in a change of 1.63 eV, against a bar of 0.50 and 1.60 for predicting no change"}}, "known_limit": "Against 12 measured cases on GaN and SiC, ten of this method's conduction edges were within about 0.8 eV, as often high as low. MgO's was about 3 eV too low, and that of an oxide of Al and Ti 1.5 eV too high. So a change in the barrier for electrons between insulators was no better than predicting none.", "caveats": ["By our own rule, a cell is partly crystallised if its cations' strongest Bragg peak is over half a perfect crystal's. Glassy ones have 0.15 to 0.4 of it, and some lie between.", "The hybrid's gaps of these glasses can miss those of real films by about 2 eV either way. Silica's is 9.9 eV against a measured 8.9 (Afanas'ev and Stesmans, 2000), and MgO's barriers on GaN are 2.3 eV for holes and 0.1 for electrons, against a measured 1.2 and 2.8 (Supardan and colleagues, 2019)."], "percent_of_stacks_with_a_gap": 100.0, "channel_gap_ev": 3.154, "values": {"electron_barrier_ev": 1.652, "hole_barrier_ev": 1.199, "insulator_gap_ev": 6.005, "density_g_cm3": 9.314, "optical_permittivity": 3.84}, "standard_errors_of_sampling": {"electron_barrier_ev": 0.134, "hole_barrier_ev": 0.086, "insulator_gap_ev": 0.126, "density_g_cm3": 0.1, "optical_permittivity": 0.037}, "partly_crystallised_but_counted_with_the_rest": {"stacks": "1 of 10", "cells_of_the_glass": "3 of 6"}, "definitions": "The barrier for holes is the channel's valence edge less the insulator's, and that for electrons is the insulator's conduction edge less the channel's. By our own rule, the glass's valence edge passes over one filled level for every 20 anions, which in oxides usually puts it 0.2 to 0.7 eV under the highest, and with nitrogen can put it further. Its conduction edge passes over up to as many empty levels that are spread over fewer than ten atoms.", "run_times": ["r²SCAN and HSE06 on the channel's crystal in our DFT code (4 atoms): 11 s on 16 vCPUs (Intel Xeon).", "melt, quench and vibrations of the glass with PET-MAD, 6 runs (100 atoms): 802 to 2,459 s each on 4 vCPUs (AMD EPYC, Intel Xeon).", "r²SCAN relaxation of the glass in our DFT code, 6 runs (100 atoms): 133 to 965 s each on 16 vCPUs (AMD EPYC, Intel Xeon).", "levels of the glass in our DFT code, once with HSE06 and twice with dielectric-dependent PBE0, 6 runs (100 atoms): 491 to 914 s each on 16 vCPUs (AMD EPYC).", "melt and quench of the insulator on the channel with PET-MAD, 10 runs (285 atoms): 1,176 to 3,725 s each on 16 vCPUs (AMD EPYC, Intel Xeon).", "r²SCAN relaxation of the stack in our DFT code, 10 runs (375 atoms): 430 to 641 s each on 16 vCPUs (AMD EPYC, Intel Xeon)."]}